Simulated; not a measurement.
{"formula": "Mn3Sb", "space_group": "Pm-3m", "property": "relaxed structure and formation energy", "method": {"name": "r²SCAN", "program": "dft", "known_error": "On magnetic metals in our tests, it missed measured formation enthalpies by 0.08 eV per atom and volumes by 2% on average. Its competing phases and elements may have used one too. Put on one zero, their energies agreed within 0.13 meV per atom in nine of ten, but about one magnetic run in fifty ended in another state."}, "notes": ["A learned potential took the relaxation's first steps, and DFT finished it. No distortion of lower symmetry was looked for, except any that an order of spins or orbitals brings, so the crystal may be unstable against one.", "The values with spin–orbit coupling rest on a further run, with no atom moved and the spins started along c. All the others leave it out.", "The hull is built from a list of measured and predicted phases of these elements, in the same method. Most of those were relaxed by a learned potential and then loosely by DFT, which in a few left the potential's cell as it was.", "In our tests the cohesive energies of 22 transition metals missed by 0.4 eV per atom on average, and a compound carries its elements' errors in proportion.", "The states at the Fermi level are averaged over about 0.1 eV.", "r²SCAN can give a metal moments that are too large, or that the real one lacks, and can choose the wrong order.", "r²SCAN's large moments on Mn made several metals' volumes over 5% too large in our tests."], "caution": "Some of these results are doubtful; see the notes after them.", "values": {"formation_energy_eV_per_atom": -0.076, "energy_above_hull_meV_per_atom": 57, "cohesive_energy_eV_per_atom": 3.13, "band_gap_eV": 0.0, "states_at_fermi_level_per_eV_per_atom": 0.75, "unenhanced_sommerfeld_coefficient_mJ_per_K2_per_mol_of_atoms": 1.77, "density_g_per_cm3": 7.31, "volume_Å3_per_atom": 16.26, "magnetic_order": "ferrimagnetic", "kind_of_order_is_decided_in_this_method": true, "net_moment_μB_per_formula_unit": 3.17, "formation_energy_with_spin_orbit_eV_per_atom": -0.074, "band_gap_with_spin_orbit_eV": 0.0, "states_at_fermi_level_with_spin_orbit_per_eV_per_atom": 0.76, "dimensions_of_bonding": 3, "is_polar": false, "nearest_neighbours_Å": {"Mn–Mn": 2.84, "Mn–Sb": 2.84}, "neighbours": {"Mn": "8 Mn at 2.84 Å and 4 Sb at 2.84 Å [cuboctahedron]", "Sb": "12 Mn at 2.84 Å [cuboctahedron]"}, "lowest_mixture_of_other_formulas": [{"formula": "Mn2Sb", "space_group": "P4/nmm", "share_of_atoms": 0.75, "formation_energy_eV_per_atom": -0.169, "structure_is_from": "the Materials Project"}, {"formula": "Mn", "share_of_atoms": 0.25}], "energy_above_that_mixture_meV_per_atom": 51}, "structure": {"cell": {"a": 4.022}, "sites": [["Mn", "3c", 0, 0.5, 0.5], ["Sb", "1a", 0, 0, 0]], "relaxed_in": "r²SCAN", "before_relaxation": {"source": "a calculated one from the Materials Project", "space_group": "Pm-3m", "cell": {"a": 3.813}, "sites": [["Mn", "3c", 0, 0.5, 0.5], ["Sb", "1a", 0, 0, 0]]}}, "measured": ["The measured magnetic order is antiferromagnetic, in a triangular pattern of equal moments, by neutron diffraction (Goncharov and Trukhanov, 2020).", "A real order can be non-collinear, or repeat over a longer distance than any of the few arrangements that are calculated."], "notes_on_the_results": {"notes": ["The formation energy is relative to antiferromagnetic δ-Mn (lower in r²SCAN than its usual form) and rhombohedral Sb.", "The crystal lies 57 meV per atom above another structure of this formula, one built by analogy with a form of Mn₃As, in space group Cmcm. That structure has a formation energy of −0.133 eV per atom and 18.0 Å³ per atom, and is listed with 8 atoms in its primitive cell. On its own mesh of k-points, that structure's gap is zero in r²SCAN (a full calculation may find another magnetic order, and a gap that differs by about 1 eV).", "A non-collinear magnetic order, of which none was calculated, is likely to be lower.", "In its magnetic order, a distortion strains the crystal by up to 1.5%, which is averaged out in the structure that is given."]}, "run_times": {"relaxation_and_ground_state": ["r²SCAN single point, 9 runs (spin-polarised): from 5 s (4 atoms, 864 k-points, light settings) to 54 s (8 atoms, 1,728 k-points) on 4 vCPUs, summing to 2.2 min.", "r²SCAN relaxation, 6 runs (spin-polarised): from 6 s (4 atoms, 9×9×9 k-mesh, 4 steps) to 69 s (8 atoms, 294 k-points, 7 steps) on 4 vCPUs (Intel Xeon), summing to 2.8 min.", "r²SCAN relaxation (4 atoms, 3,456 k-points, spin-polarised, 4 steps): 4 s on one H100 GPU.", "r²SCAN single point with band energies (4 atoms, 3,456 k-points, bands at 292 k-points, spin-polarised): 31 s on 4 vCPUs (Intel Xeon 6975P-C).", "r²SCAN single point with density of states (4 atoms, 2,000 k-points, spin-polarised): 11 s on 4 vCPUs (AMD EPYC 9R45).", "r²SCAN+SOC single point with density of states (4 atoms, 2,000 k-points): 9.4 min on 4 vCPUs (AMD EPYC 7R43).", "Together these used 60 vCPU-minutes and 4 s of an H100."]}}